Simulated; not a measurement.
{"step": "SiCH2CHCH2* → CH2CHCH2* + Si*", "face": "δ-Ni₂Si(100)", "about": "Part of a network of reactions for the thermal atomic layer deposition of Ni2Si on itself. The slab was cut from the crystal at rev-vdW-DF2's lattice (a = 5.016, b = 3.715, c = 7.040 Å), and is 6.9 Å thick, with its lowest 44% of atoms held and Ni outermost. In rev-vdW-DF2 it had the lowest surface energy, by only 1 to 3%, of 57 endings of 9 low-index faces that aren't polar, each in its smallest cell, at chemical potentials midway between those of the film's equilibria with its two neighbouring solids. In rev-vdW-DF2's tests of this slab with Cl, CO and an adatom, a finer k-mesh than the energies' moved an energy of adsorption by up to 0.007 eV (0.5%), a wider cell (where the site was the same) by 0.009 eV (0.7%), and more held layers by 0.07 eV (5.0%), where the percentages are of those energies' mean size. The film is taken to be this form of the crystal, though it may grow in another, or be amorphous.", "method": "Plane-wave PAW DFT in our DFT code. rev-vdW-DF2 made the structures and vibrations, from starts that learned potentials proposed, and r²SCAN+rVV10, optB88-vdW and RPBE are single points on those structures. optB88-vdW is close kin to rev-vdW-DF2, so their agreement shows little, and RPBE has no dispersion, so it binds large fragments too weakly. A star marks what is adsorbed. Each fragment is alone in its cell on a clean face, where a film that grows is crowded and rough. Energies are electronic, with no zero-point energy unless they say so. The slab is Ni48Si24, with its lowest 32 atoms held, in a cell of 1.05 nm² by 22.5 Å, with a dipole correction. Its k-mesh is 2×2 shifted for structures and 3×3 for energies, which are extrapolated from a Gaussian smearing of 0.2 eV. Each energy had a search for lower electronic states. rev-vdW-DF2's also tested for a magnet, and the other methods have spin only where it found one. Wavenumbers are with the slab held still, so by the reduced mass the stretch of a bond to one of its atoms is too low, by up to about half where that atom is much the lighter. Reactants and products are each at their lowest found, and apart, from runs that aren't among those timed here. Atoms count as bonded within 1.22 times the sum of their covalent radii plus 0.1 Å, and hollows of different stacking aren't told apart.", "search": "The learned potential PET-MAD began 18 scans and 40 guesses with the bonds half made, and refined the lowest, which it also tried at 24 other places. Another learned potential climbed from 32 copies of the lowest tops. DFT tried 4 of the lowest paths, and a lower one may exist. Moves between sites and conformers are taken to be faster than the step. One calculator jumped between all these structures, which is the likely cause of any warning on its trajectory's energy.", "known_errors": ["Against 15 barriers of small molecules on Ru, Rh, Ir and NiAl, derived from measurements (three are those of functionals that match molecular beams, one of them RPBE), the mean absolute error was 0.41 eV (46% of the mean size) in rev-vdW-DF2, 0.50 (55%) in r²SCAN+rVV10, 0.35 (39%) in optB88-vdW and 0.16 (18%) in RPBE. On average rev-vdW-DF2 put the 7 from the gas 0.56 eV (77%) too low, the 5 splittings on the surface 0.29 eV (31%) too low and the 3 recombinations 0.28 eV (22%) too high. In rev-vdW-DF2, 29 differences between them of over 0.2 eV (0.87 on average) were 58% off, and 86% had the right sign. So rev-vdW-DF2 missed our pass mark (0.2 eV and 25%, with differences under 50% off and 85% right in sign). RPBE met it. Trends between faces are barely tested. No measured case had a halogen, a precursor or a large ligand, or was on Mo or a silicide.", "A random 162 steps were searched again on PET-MAD alone, about three times as hard and from another seed. In rev-vdW-DF2 its top was over 0.1 eV lower (about 14% of a typical barrier) in 24, and that much higher in 11. Only 10 of the lower ones were converged saddles that lead to the products, and those were at most 0.5 eV lower.", "As a test of the program alone, VASP made r²SCAN+rVV10 single points on the same structures for 1099 steps of smaller fragments without spin. Its barriers differed from our DFT code's by a mean 0.004 eV (0.6% of their mean size), and by at most 0.03."], "outcome": "The top is a saddle that was converged on DFT's forces, with a negative curvature along its mode. DFT relaxations from its two sides gave the structures before and after it. Those could stop at 0.05 eV/Å, so either may be a shelf and no true minimum.", "top_above_the_reactants_eV": {"rev-vdW-DF2": 0.97, "r²SCAN+rVV10": 1.13, "optB88-vdW": 0.99, "RPBE": 1.12, "range": "0.16 eV, 15% of their mean size (0.16 eV without RPBE)"}, "reaction_energy_eV": {"rev-vdW-DF2": 0.12, "r²SCAN+rVV10": 0.31, "optB88-vdW": 0.11, "RPBE": 0.08, "range": "0.23 eV, 148% of their mean size (0.20 eV without RPBE)", "signs": "agree"}, "rates": {"about": "By transition-state theory, at kT/h over the highest in free energy of the top and the two sides, with no tunnelling, diffusion or count of equivalent paths. Where two fragments meet, a constant is per site, and is to be multiplied by both coverages. The adsorbate's atoms vibrate harmonically on a rigid slab, with imaginary modes and those under 50 cm⁻¹ raised to that, which understates the entropy of what is loosely bound.", "°C": [200, 300, 400], "forward": {"rev-vdW-DF2_zero_point_change_to_the_top_eV": -0.07, "rev-vdW-DF2_prefactor_over_the_top_at_300_°C_per_s": "1.3e+13", "log10_rate_constant_per_s": {"rev-vdW-DF2": [3.4, 5.2, 6.4], "r²SCAN+rVV10": [1.7, 3.7, 5.2], "optB88-vdW": [3.2, 5.0, 6.2], "RPBE": [1.9, 3.9, 5.3], "range": [1.7, 1.5, 1.2], "range_without_RPBE": [1.7, 1.5, 1.2]}}, "backward": {"rev-vdW-DF2_zero_point_change_to_the_top_eV": -0.04, "rev-vdW-DF2_prefactor_over_the_top_at_300_°C_per_s": "3.3e+12", "log10_rate_constant_per_s": {"rev-vdW-DF2": [3.9, 5.4, 6.5], "r²SCAN+rVV10": [4.1, 5.6, 6.7], "optB88-vdW": [3.5, 5.1, 6.2], "RPBE": [1.9, 3.8, 5.1], "range": [2.2, 1.8, 1.6], "range_without_RPBE": [0.6, 0.5, 0.5]}}}, "in_rev-vdW-DF2": {"apart": {"SiCH2CHCH2*": "C to 1 Ni (×2); Si to 4 Ni and 3 Si", "CH2CHCH2*": "C to 1 Ni (×3)", "Si*": "Si to 4 Ni and 1 Si"}, "along_the_path": {"before": {"eV_against_the_top_on_the_structures_mesh": -0.66, "parting_C6–Si9_Å": 1.91, "bonded": "C to 1 Ni (×2); Si to 4 Ni and 1 Si"}, "top": {"eV_against_the_top_on_the_structures_mesh": 0.0, "parting_C6–Si9_Å": 2.52, "bonded": "C to 1 Ni (×3); Si to 3 Ni and 1 Si"}, "after": {"eV_against_the_top_on_the_structures_mesh": -0.64, "parting_C6–Si9_Å": 4.34, "bonded": "C to 1 Ni (×3); Si to 3 Ni and 3 Si"}}, "at_the_top": {"bonds_to_the_slab_Å": {"C1–Ni(s)": [2.07], "C4–Ni(s)": [2.15], "C6–Ni(s)": [2.13], "Si9–Ni(s)": [2.26, 2.32, 2.83], "Si9–Si(s)": [2.46]}, "own_bonds_Å": {"C1–H2": 1.09, "C1–H3": 1.09, "C1–C4": 1.41, "C4–H5": 1.09, "C4–C6": 1.46, "C6–H7": 1.12, "C6–H8": 1.09}, "bader_charge_e": 0.12, "bader_charges_e": {"C1": -0.15, "H2": 0.05, "H3": 0.03, "C4": -0.09, "H5": 0.04, "C6": -0.27, "H7": 0.03, "H8": 0.04, "Si9": 0.44}, "work_function_eV": {"clean": 4.95, "with_it": 4.48}, "d_band_centre_of_the_bonded_atoms_when_clean_eV": -1.48, "largest_move_of_a_slab_atom_Å": 0.64, "wavenumbers_cm-1": "238i 74 103 138 239 265 279 334 382 416 550 735 847 877 915 936 972 1147 1214 1344 1389 1452 2800 3003 3032 3048 3101", "structure_Å": "C1 0.00 0.00 1.81; H2 0.60 -0.82 2.20; H3 -1.07 -0.21 1.70; C4 0.40 1.32 2.09; H5 1.36 1.46 2.59; C6 -0.47 2.49 2.00; H7 -1.56 2.24 1.95; H8 -0.30 3.26 2.76; Si9 1.35 3.80 0.86; Ni(s) 0.94 0.70 0.10; Ni(s) -1.28 3.07 0.12; Si(s) 0.62 2.80 -1.26; Ni(s) 2.76 2.51 -0.46; Ni(s) 0.16 5.05 -0.60"}}, "notes_on_the_results": {"doubts": ["Si* moves an atom of the slab by 0.76 Å, so it doesn't simply lie on the face as that was cut."]}, "run_times": ["a search for a fragment's poses with the learned potential PET-MAD (81 atoms): 593 s on 16 vCPUs (AMD EPYC).", "a search for a step's saddles with the learned potential PET-MAD (81 atoms): 690 s on 16 vCPUs (AMD EPYC).", "rev-vdW-DF2 search for a saddle and its ends in our DFT code, with the learned potential PET-MAD choosing the steps, 2 runs (81 atoms): 348 to 839 s each on 16 vCPUs (AMD EPYC).", "rev-vdW-DF2 relaxation of a slab in our DFT code (72 atoms): 23 s on 16 vCPUs (AMD EPYC).", "rev-vdW-DF2 single point on a slab in our DFT code, with a search for lower electronic states, 3 runs (72 to 81 atoms): 21 to 238 s each on 16 vCPUs (AMD EPYC).", "r²SCAN+rVV10 single point on a slab in our DFT code, with a search for lower electronic states, 2 runs (72 to 81 atoms): 89 to 151 s each on 16 vCPUs (AMD EPYC).", "optB88-vdW single point on a slab in our DFT code, with a search for lower electronic states, 2 runs (72 to 81 atoms): 32 to 75 s each on 16 vCPUs (AMD EPYC, Intel Xeon).", "RPBE single point on a slab in our DFT code, with a search for lower electronic states, 2 runs (72 to 81 atoms): 26 to 44 s each on 16 vCPUs (AMD EPYC, Intel Xeon).", "searches for saddles and their ends with a learned potential, and not DFT (81 atoms): 46 s on one shared H100.", "rev-vdW-DF2 force constants of an adsorbate by finite differences in our DFT code, 2 runs (81 atoms): 498 to 1,727 s each on 16 vCPUs (Intel Xeon)."]}